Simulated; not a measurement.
{"formula": "SrGeO3", "space_group": "C2/c", "property": "Seebeck coefficient against doping and temperature", "of": {"carriers": "holes"}, "method": {"name": "Boltzmann equation at a constant relaxation time, on HSE06's bands with spin–orbit coupling, as our own script fitted them to its levels and r²SCAN's", "program": "The DFT code and BoltzTraP2 26.3.1", "known_error": "In our only tests with gaps over 1 eV in r²SCAN, on three oxides and TiCoSb, whose gaps reach 2.2 eV, it fell short of all 14 measured coefficients, typically by a third."}, "notes": ["BoltzTraP2 interpolated the bands from 230 k-points that symmetry leaves distinct, and misses further points near the edges by about 1 meV.", "Each mass is that of one parabolic band with as many holes and the same conductivity or Seebeck coefficient.", "The values without an axis are for grains of all orientations side by side. In so low a symmetry the axes are the conductivity's principal ones, which are found anew at each doping and temperature.", "While one sign of carrier conducts, the coefficient depends on how the relaxation time changes with energy, and not on its length. The second set of values has scattering in proportion to the density of states, which in doped crystals missed measurements by more, nearly always falling short, and sometimes had the wrong sign.", "Doping only moves the Fermi level in the static crystal's bands, which is crude at 10²¹ per cm³. Phonon drag and polarons are left out, and whether the crystal can be so doped or so heated isn't calculated.", "The remaining notes are on the crystal's structure and ground state.", "A crystal with this formula and space group has been made, but this one began from another, predicted structure, and needn't have the same arrangement of atoms.", "The gap in r²SCAN is typically 20 to 30% too narrow, by our tests."], "caution": "Some of these results are doubtful; see the notes after them.", "structure": {"cell": {"a": 10.736, "b": 10.325, "c": 5.53, "beta": 100.53}, "sites": [["Sr", "4e", 0, 0.1006, 0.25], ["Sr", "4e", 0, 0.6793, 0.25], ["Ge", "8f", 0.2153, 0.4084, 0.2611], ["O", "8f", 0.122, 0.1009, 0.6764], ["O", "8f", 0.1314, 0.2732, 0.1574], ["O", "8f", 0.1552, 0.4699, 0.5265]], "relaxed_in": "r²SCAN", "starting_structure": "a calculated one from the Alexandria database"}, "values": {"net_doping_per_cm3": [1e+18, 1e+19, 1e+20, 1e+21], "seebeck_coefficient_microvolt_per_K": {"300 K": [688, 490, 297, 131], "600 K": [768, 570, 372, 177], "900 K": [802, 604, 406, 208]}, "seebeck_coefficient_with_scattering_by_density_of_states_microvolt_per_K": {"300 K": [596, 398, 208, 61], "600 K": [711, 513, 317, 138], "900 K": [766, 567, 370, 179]}, "seebeck_coefficient_by_axis_microvolt_per_K": {"best conducting": {"300 K": [706, 508, 315, 144], "600 K": [775, 577, 379, 181], "900 K": [800, 601, 403, 202]}, "second": {"300 K": [638, 440, 244, 67], "600 K": [726, 528, 330, 143], "900 K": [791, 593, 396, 209]}, "third": {"300 K": [660, 462, 271, 114], "600 K": [773, 575, 378, 195], "900 K": [844, 646, 449, 260]}}, "conductivity_over_relaxation_time_1e18_per_ohm_m_s": {"300 K": [0.0078, 0.078, 0.76, 6.3], "600 K": [0.0052, 0.051, 0.51, 4.5], "900 K": [0.0039, 0.039, 0.38, 3.5]}, "conductivity_over_relaxation_time_by_axis_1e18_per_ohm_m_s": {"best conducting": {"300 K": [0.017, 0.17, 1.6, 15], "600 K": [0.012, 0.12, 1.2, 11], "900 K": [0.0093, 0.092, 0.92, 8.5]}, "second": {"300 K": [0.0048, 0.048, 0.45, 2.5], "600 K": [0.0021, 0.021, 0.2, 1.5], "900 K": [0.0014, 0.014, 0.14, 1.2]}, "third": {"300 K": [0.0019, 0.019, 0.18, 1.2], "600 K": [0.0011, 0.011, 0.11, 0.95], "900 K": [0.00093, 0.0093, 0.093, 0.87]}}, "fermi_level_below_the_valence_band_top_eV": {"300 K": [-0.14, -0.08, -0.02, 0.06], "600 K": [-0.35, -0.23, -0.11, 0.02], "900 K": [-0.58, -0.4, -0.22, -0.03]}, "conductivity_mass_in_electron_masses": {"300 K": [3.6, 3.6, 3.7, 4.5], "600 K": [5.5, 5.5, 5.5, 6.3], "900 K": [7.3, 7.3, 7.4, 8.1]}, "seebeck_mass_in_electron_masses": {"300 K": [4.5, 4.5, 4.6, 5.1], "600 K": [4.2, 4.2, 4.2, 3.9], "900 K": [3.6, 3.6, 3.6, 3.4]}, "highest_power_factor_over_relaxation_time_1e10_W_per_m_K2_s": {"300 K": 11, "600 K": 14, "900 K": 15}, "doping_at_that_power_factor_per_cm3": {"300 K": 7e+20, "600 K": 9e+20, "900 K": 1e+21}, "seebeck_coefficient_at_that_power_factor_microvolt_per_K": {"300 K": 152, "600 K": 190, "900 K": 208}, "gap_of_these_bands_eV": 4.86}, "ground_state": {"method": "r²SCAN", "program": "dft", "energy_above_hull_meV_per_atom": 49, "magnetic_order": "none"}, "notes_on_the_results": {"notes": ["The bands are r²SCAN's, corrected by a fit to HSE06's own levels at 36 k-points. Near the edges the fit misses a point that is left out of it by about 2 meV, on average.", "The bands have a gap of 4.86 eV, against a gap of 3.76 eV in r²SCAN with spin–orbit coupling.", "Within 0.3 eV of their top, the valence bands have maxima at the zone-boundary point k = (1, 0, 0) (one valley), at Γ (one valley, 0.09 eV lower) and at the zone-boundary point k = (1, 0, 0) (one valley, 0.28 eV lower). Here k is in the reciprocal axes of the conventional cell. Valleys with a barrier of under 15 meV between them count as one.", "The highest power factor is sought among the dopings of 10¹⁷ to 10²¹ per cm³ that give the coefficient the carriers' own sign, and leave the Fermi level within 0.5 eV of the gap. At 900 K it is still rising at one of those limits.", "The remaining notes are on the crystal's structure and ground state.", "The crystal lies 49 meV per atom above another structure of this formula, a measured one (COD 1530475) in space group P-1."]}, "run_times": {"this_property": ["r²SCAN+SOC single point with band energies, 5 runs (20 atoms, 30 k-points): from 18 s (bands at 6 k-points) to 1.7 min (bands at 91 k-points) on 16 vCPUs (Intel Xeon), summing to 6.0 min.", "Gaussian-process model of a hybrid's correction to the bands, 3 runs: 2 s each on 4 vCPUs (AMD EPYC), summing to 6 s.", "HSE06+SOC single point with band energies, 2 runs (20 atoms, 12 k-points, light settings): 3.5 min (bands at 18 k-points) and 5.7 min (bands at 12 k-points) on 16 vCPUs (Intel Xeon).", "BoltzTraP2, band interpolation and Boltzmann transport (20 atoms, 15 bands, 230 irreducible k-points): 6 s on 4 vCPUs (AMD EPYC).", "BoltzTraP2, band interpolation and search for valleys (20 atoms, 15 bands, 230 irreducible k-points): 3 s on 4 vCPUs (AMD EPYC).", "Together these used 4.1 vCPU-hours."]}}